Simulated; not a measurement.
{"formula": "Ru", "space_group": "Fmm2", "property": "relaxed structure and formation energy", "method": {"name": "r²SCAN", "program": "dft", "known_error": "On elements in our tests, it missed measured volumes by 1.5% on average. Its competing phases and elements may have used one too. Put on one zero, their energies agreed within 0.13 meV per atom in nine of ten, but about one magnetic run in fifty ended in another state."}, "notes": ["A learned potential took the relaxation's first steps, and DFT finished it. No distortion of lower symmetry was looked for, except any that an order of spins or orbitals brings, so the crystal may be unstable against one.", "The hull is built from a list of measured and predicted phases of these elements, in the same method. Most of those were relaxed by a learned potential and then loosely by DFT, which in a few left the potential's cell as it was.", "In our tests the cohesive energies of 22 transition metals missed by 0.4 eV per atom on average, and a compound carries its elements' errors in proportion.", "The states at the Fermi level are averaged over about 0.1 eV.", "A label such as Ru1 counts that element's sites, in the structure's order.", "The formation energy is relative to hcp Ru."], "structure": {"cell": {"a": 2.702, "b": 13.008, "c": 4.66}, "sites": [["Ru", "4a", 0, 0, 0], ["Ru", "8c", 0, 0.161, 0.3253]], "relaxed_in": "r²SCAN", "before_relaxation": {"source": "a calculated one from the Alexandria database", "space_group": "Fmm2", "cell": {"a": 2.728, "b": 13.14, "c": 4.702}, "sites": [["Ru", "4a", 0, 0, 0], ["Ru", "8c", 0, 0.1612, 0.3252]]}}, "values": {"formation_energy_eV_per_atom": 0.116, "energy_above_hull_meV_per_atom": 116, "cohesive_energy_eV_per_atom": 6.18, "band_gap_eV": 0.0, "states_at_fermi_level_per_eV_per_atom": 0.73, "unenhanced_sommerfeld_coefficient_mJ_per_K2_per_mol_of_atoms": 1.72, "density_g_per_cm3": 12.3, "volume_Å3_per_atom": 13.65, "magnetic_order": "none", "dimensions_of_bonding": 3, "is_polar": true, "nearest_neighbours_Å": {"Ru–Ru": 2.59}, "neighbours": {"Ru1": "12 Ru at 2.59 to 2.70 Å [anticuboctahedron]", "Ru2": "11 Ru at 2.59 to 2.70 Å"}}, "measured": ["Measured on Ru (P63/mmc): Sommerfeld coefficient 3 mJ/(K²·mol of atoms).", "Measured on Ru (P63/mmc): Sommerfeld coefficient 3.1 mJ/(K²·mol of atoms).", "Measured on Ru (A3, P63/mmc): Sommerfeld coefficient 2.8 mJ/(K²·mol of atoms).", "Measured on Ru (phase not stated): band gap 0 eV (a metal, no gap).", "Measured on Ru (hexagonal, P63/mmc): band gap 0 eV (a metal, no gap).", "Measured on Ru (P63/mmc): band gap 0 eV (a metal, no gap).", "Measured on Ru (hcp, P63/mmc): cohesive energy 642.7 kJ/mol, or 6.661 eV per atom (sublimation enthalpy at 298 K).", "Measured on Ru (hcp, P63/mmc): cohesive energy 160 kcal/mol (latent heat of sublimation).", "Measured on Ru (hexagonal, P63/mmc): cohesive energy 6.62 eV per atom.", "Measured on Ru (hcp, P63/mmc): density 12.2 g/cm³ (293 K).", "Measured on Ru (hcp, P63/mmc): density 12.4 g/cm³ (293 K).", "Measured on Ru (hexagonal close packed, P63/mmc): density 12.2 g/cm³.", "Measured on Ru (P63/mmc): volume 13.55 Å³/atom (diffraction).", "Measured on Ru (P63/mmc): volume 13.57 Å³/atom (diffraction)."], "notes_on_the_results": {"notes": ["Another structure of this formula, a measured one (COD 9017842) in space group P6_3/mmc, lies 114 meV per atom below the crystal. That structure has a formation energy of 0.001 eV per atom and 13.5 Å³ per atom, and is listed with 2 atoms in its primitive cell. On its own mesh of k-points, that structure's gap is zero in r²SCAN.", "No lower state came from starting with parallel spins."]}, "run_times": {"relaxation_and_ground_state": ["The learned potential PET-MAD, first guess at the structure, which DFT may not use (3 atoms): 13 s on 4 vCPUs (AMD EPYC).", "r²SCAN single point, 3 runs (3 atoms): from 6 s (800 k-points, light settings) to 10 s (800 k-points, spin-polarised, light settings) on 4 vCPUs (AMD EPYC), summing to 23 s.", "r²SCAN relaxation (3 atoms, 960 k-points, 5 steps): 12 s on 4 vCPUs (AMD EPYC).", "r²SCAN relaxation (3 atoms, 5,145 k-points, 5 steps): 20 s on 16 vCPUs (AMD EPYC).", "r²SCAN single point with band energies (3 atoms, 1,125 k-points, bands at 815 k-points): 19 s on 4 vCPUs (AMD EPYC).", "Together these used 9.8 vCPU-minutes."]}}